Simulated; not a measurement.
{"formula": "ZrVO4", "space_group": "I4_1/a", "property": "effective masses", "method": {"name": "r²SCAN+U without spin–orbit coupling or phonons, as the bare bands' conductivity masses, averaged over each edge's carriers at 300 K", "program": "The DFT code and BoltzTraP2 26.3.1", "known_error": "We have no test on magnets, whose masses depend strongly on the functional and the U."}, "notes": ["A carrier's mass is the harmonic mean over directions.", "The distance to the next band is the least at one k-point, among the states within 0.1 eV of the edge.", "A density-of-states mass is that of one band with both spins which would hold as many carriers.", "The moments are held in their order, which a real crystal may have lost at 300 K. Another order, even of nearly the same energy, can halve or double a heavy mass.", "These masses can depend strongly on the U, and with the same U two codes differed by a quarter in one of our tests. Real carriers in such a crystal may hop as small polarons, which are left out.", "The remaining notes are on the crystal's structure and ground state.", "r²SCAN+U can choose the wrong magnetic order, or give one to a crystal that really has none.", "A U can give moments to a compound with one d electron that really has none, as it does the metal SrVO₃, and VO₂, whose ions really pair."], "caution": "Some of these results are doubtful; see the notes after them.", "values": {"electron_mass_mₑ": 2.0, "electron_masses_by_direction_mₑ": {"in the ab plane": 1.4, "along c": 18}, "electron_density_of_states_mass_mₑ": 2.5, "effective_density_of_conduction_states_at_300_K_per_cm3": 9.7e+19, "conduction_bottom_at": "Γ", "distance_to_the_next_conduction_band_of_its_spin_eV": 0.0, "distance_to_the_conduction_bottom_of_the_other_spin_eV": 0.82, "hole_mass_mₑ": 2.4, "hole_masses_by_direction_mₑ": {"in the ab plane": 5.0, "along c": 1.2}, "hole_density_of_states_mass_mₑ": 1.9, "effective_density_of_valence_states_at_300_K_per_cm3": 6.5e+19, "valence_top_at": "Γ", "distance_to_the_next_valence_band_of_its_spin_eV": 0.47, "distance_to_the_valence_top_of_the_other_spin_eV": 2.12}, "structure": {"origin_choice": 2, "cell": {"a": 4.93, "c": 10.532}, "sites": [["Zr", "4a", 0, 0.25, 0.125], ["V", "4b", 0, 0.25, 0.625], ["O", "16f", 0.1773, 0.0194, 0.2927]], "relaxed_in": "r²SCAN+U (U = 1 eV on V)", "starting_structure": "a calculated one from the Alexandria database"}, "ground_state": {"method": "r²SCAN+U", "program": "dft", "energy_above_hull_meV_per_atom": 29, "magnetic_order": "ferromagnetic", "kind_of_order_is_decided_in_this_method": false}, "notes_on_the_results": {"notes": ["The gap of these bands, 0.64 eV, is well under HSE06's, 2.17, but HSE06 can overstate the gaps of such compounds, so either may be the nearer.", "The remaining notes are on the crystal's structure and ground state.", "Another structure of this formula, one from Alexandria in space group P2/c, lies 23 meV per atom below the crystal.", "The magnetic order is undecided, since the lowest states are too close to rank with confidence.", "The gap depends on the order: in r²SCAN+U and on the same k-points, another state, with opposed spins and no net moment, has a gap that is 0.26 eV wider."]}, "run_times": {"this_property": ["r²SCAN+U single point with band energies, 5 runs (12 atoms, 288 k-points, spin-polarised): from 9 s (bands at 67 k-points) to 21 s (bands at 320 k-points) on 16 vCPUs (AMD EPYC), summing to 79 s.", "r²SCAN+U single point with band energies (12 atoms, 288 k-points, bands at 1 k-point, spin-polarised): 14 s on 4 vCPUs (AMD EPYC).", "BoltzTraP2, band interpolation and Boltzmann transport (12 atoms, 4 bands, 485 irreducible k-points): 8 s on 4 vCPUs (AMD EPYC).", "Together these used 23 vCPU-minutes."]}}